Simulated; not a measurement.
{"formula": "NaAg2ICl8", "space_group": "P2/m", "property": "effective masses", "method": {"name": "r²SCAN+rVV10 without spin–orbit coupling or phonons, as the bare bands' conductivity masses, averaged over each edge's carriers at 300 K", "program": "The DFT code and BoltzTraP2 26.3.1"}, "notes": ["A carrier's mass is the harmonic mean over directions.", "The distance to the next band is the least at one k-point, among the states within 0.1 eV of the edge.", "The moments are held in their order, which a real crystal may have lost at 300 K. Another order, even of nearly the same energy, can halve or double a heavy mass.", "Values are capped at 50 mₑ. A heavier mass is only rough, and the interpolation's noise can make it far too light.", "The remaining notes are on the crystal's structure and ground state.", "Without a U, the gap in r²SCAN+rVV10 of a compound with moments on an open d shell can be several times too narrow.", "r²SCAN+rVV10 can choose the wrong magnetic order, or give one to a crystal that really has none."], "caution": "Some of these results are doubtful; see the notes after them.", "structure": {"cell": {"a": 6.899, "b": 7.367, "c": 6.59, "beta": 105}, "sites": [["Na", "1a", 0, 0, 0], ["Ag", "2l", 0.5, 0.2523, 0.5], ["I", "1b", 0, 0.5, 0], ["Cl", "2m", 0.2735, 0, 0.54], ["Cl", "2n", 0.28, 0.5, 0.5575], ["Cl", "4o", 0.2699, 0.2622, 0.0412]], "relaxed_in": "r²SCAN+rVV10", "starting_structure": "a calculated one from the Alexandria database"}, "values": {"electron_mass_mₑ": 8.0, "electron_masses_by_direction_mₑ": {"along b": 5.0, "along a": 5.8, "normal to the ab plane": "over 50"}, "electron_mass_within_layers_mₑ": 7.5, "electron_density_of_states_mass_mₑ": 11, "effective_density_of_conduction_states_at_300_K_per_cm3": 9e+20, "distance_to_the_next_conduction_band_of_its_spin_eV": 0.03, "hole_mass_mₑ": 3.6, "hole_masses_by_direction_mₑ": {"along a": 2.4, "along b": 2.5, "normal to the ab plane": "over 50"}, "hole_mass_within_layers_mₑ": 3.4, "hole_density_of_states_mass_mₑ": 7.6, "effective_density_of_valence_states_at_300_K_per_cm3": 5.3e+20, "distance_to_the_next_valence_band_of_its_spin_eV": 0.04}, "ground_state": {"method": "r²SCAN+rVV10", "program": "dft", "energy_above_hull_meV_per_atom": 37, "magnetic_order": "antiferromagnetic"}, "notes_on_the_results": {"notes": ["Electrons: 4.98 mₑ along b, 5.83 along a and 240 normal to the ab plane, with a harmonic mean of 7.97. Within the layers the mass runs from 4.98 mₑ along b to 14.8 along [101], with a harmonic mean of 7.45. Their density-of-states mass, with all bands and valleys, is 10.9 mₑ. At the edge's own wavevector, the next band of its spin lies 0.20 eV higher. Among the states within 0.1 eV of the edge, that vertical distance falls to about 0.03 eV.", "Holes: 2.39 mₑ along a, 2.46 along b and 52 normal to the ab plane, with a harmonic mean of 3.55. Within the layers the mass runs from 2.46 mₑ along b to 5.56 along [101], with a harmonic mean of 3.41. Their density-of-states mass, with all bands and valleys, is 7.64 mₑ. At the edge's own wavevector, the next band of its spin lies 0.08 eV lower. Among the states within 0.1 eV of the edge, that vertical distance falls to about 0.04 eV.", "The gap of these bands, 0.55 eV, is well under HSE06's, 1.55, so their edges may be other states than the real ones, or have other shapes.", "The magnetic cell is twice as large as the crystal's primitive cell. That folds the bands, so the next band can be the same one, brought from another wavevector.", "The remaining notes are on the crystal's structure and ground state.", "The crystal's relaxation moved far from the starting structure."], "on_the_method": {"known_error": "We have no test on magnets or on bands as narrow as its electrons' and holes', whose masses depend strongly on the functional, and whose real carriers often hop as small polarons."}}, "run_times": {"this_property": ["r²SCAN+rVV10 single point with band energies, 6 runs (24 atoms, 72 k-points, spin-polarised): from 10 s (bands at 2 k-points) to 3.2 min (bands at 263 k-points) on 16 vCPUs, summing to 10 min.", "BoltzTraP2, band interpolation and Boltzmann transport (24 atoms, 12 bands, 449 irreducible k-points): 6 s on 4 vCPUs (AMD EPYC).", "Together these used 2.8 vCPU-hours."]}}